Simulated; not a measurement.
{"formula": "In2TeSe4", "space_group": "I4/m", "property": "orbital make-up of the electronic states", "method": {"name": "r²SCAN+rVV10, with Löwdin's projections of the states", "program": "our DFT code", "known_error": "In our tests on 61 crystals, our DFT code and VASP agreed within 0.05 eV on a centre and 1 point on a share nine times in ten, but another choice of orbitals often changes a share by 10 to 60% of itself, and typically moves a centre by 0.1 eV, or by 0.3 for an early metal's d and 0.7 for a metal's p."}, "notes": ["Our DFT code projects the states on free atoms' orbitals, made orthogonal by Löwdin's method, and our own script averages over energy, so counts and shares are approximate.", "A shell's centre is the mean energy of the middle 80% of its filled states, over all its element's atoms, and its marks are the means around their 10% and 90% points. Its count includes its share of the bonds, so a formally empty shell has one too.", "Energies are from the valence-band top, and states are counted down to −17 eV. A shell may have gaps between its marks, so its centre is a mean and needn't be a level. Weight in a distant band can pull a mark far out, and the centre too.", "The shares of the highest filled and the lowest empty state are means over any states that are degenerate with them. Those within 0.3 eV can differ, since a flatter band nearby can outweigh that state.", "The rest of the states lies in shells that aren't named, such as most elements' outer s, or in no orbital, as between the atoms.", "These states are calculated without spin–orbit coupling, which would split In 5p, Se 4p and Te 5p.", "The remaining notes are on the crystal's structure and ground state.", "The gap in r²SCAN+rVV10 is typically 20 to 30% too narrow, by our tests."], "structure": {"cell": {"a": 7.566, "c": 6.965}, "sites": [["In", "4d", 0, 0.5, 0.25], ["Te", "2a", 0, 0, 0], ["Se", "8h", 0.1891, 0.3236, 0]], "relaxed_in": "r²SCAN+rVV10", "starting_structure": "a calculated one from the Alexandria database"}, "values": {"filled_shells": {"In 5s": {"electrons_per_atom": 1.0, "centre_eV": -5.75, "lower_mark_eV": -12.2, "upper_mark_eV": -3.0}, "In 5p": {"electrons_per_atom": 1.6, "centre_eV": null, "lower_mark_eV": null, "upper_mark_eV": -1.5}, "Te 5s": {"electrons_per_atom": 2.0, "centre_eV": -9.96, "lower_mark_eV": -13.1, "upper_mark_eV": -3.8}, "Te 5p": {"electrons_per_atom": 3.7, "centre_eV": -2.08, "lower_mark_eV": -5.8, "upper_mark_eV": -0.1}, "Se 4p": {"electrons_per_atom": 4.4, "centre_eV": -2.35, "lower_mark_eV": -5.0, "upper_mark_eV": -0.6}}, "shares_within_0.3_eV_of_the_valence_band_top_percent": {"Te 5p": 56, "Se 4p": 35, "In 5p": 3, "Te 5s": 2, "In 5s": 2, "the rest": 2}, "shares_within_0.3_eV_of_the_conduction_band_bottom_percent": {"Se 4p": 31, "In 5s": 23, "Te 5p": 22, "In 5p": 11, "the rest": 13}, "shares_of_the_highest_filled_state_percent": {"Te 5p": 67, "Se 4p": 26, "In 5s": 4, "Te 5s": 2, "the rest": 1}, "shares_of_the_lowest_empty_state_percent": {"Se 4p": 26, "Te 5p": 23, "In 5s": 23, "In 5p": 12, "the rest": 15}}, "ground_state": {"method": "r²SCAN+rVV10", "program": "our DFT code", "energy_above_hull_meV_per_atom": 0, "magnetic_order": "none"}, "notes_on_the_results": {"notes": ["Part of In 5p lies far down, among the s bands, which pull its lower mark down to −13.1 eV, and can pull its centre too, which comes out at −5.61 eV, so neither is given as a value."]}, "run_times": {"this_property": ["Our DFT code, r²SCAN+rVV10 single point with density of states (7 atoms, 5×5×5 k-mesh, 11×11×11 k-mesh for the density of states): 13 s on 16 vCPUs (AMD EPYC)."]}}